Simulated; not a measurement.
{"formula": "KLiPb2Br6", "space_group": "R3", "property": "band gap", "method": {"name": "HSE06, without phonons or spin–orbit coupling, but for the values that name the coupling", "program": "dft", "known_error": "In our tests on 56 compounds of Tl, Pb or Bi, HSE06 without spin–orbit coupling missed the measured gap by 0.5 eV on average, and was usually too wide."}, "notes": ["HSE06's band edges were sought on its k-mesh, at points where the ground state's bands lie at or near their edges, and where its own levels pointed to a narrower gap. So a place that symmetry doesn't fix is usually taken from those bands, and is only rough.", "The change that spin–orbit coupling makes to the gap is from HSE06 made self-consistent with it.", "If this is a halide perovskite, its gap with the coupling is far too narrow: in our tests by 0.5 eV with germanium, and in static cubic cells by 1.1 to 2.1 with tin and 1.5 with lead.", "Coordinates of k are in the reciprocal axes of the conventional cell."], "structure": {"cell": {"a": 7.549, "c": 20.237}, "sites": [["K", "3a", 0, 0, 0], ["Li", "3a", 0, 0, 0.4875], ["Pb", "3a", 0, 0, 0.2928], ["Pb", "3a", 0, 0, 0.8036], ["Br", "9b", 0.0086, 0.363, 0.2262], ["Br", "9b", 0.0221, 0.7255, 0.3988]], "relaxed_in": "r²SCAN+rVV10", "starting_structure": "a calculated one from the Alexandria database"}, "values": {"band_gap_eV": 3.63, "gap_type": "indirect", "valence_top_at": "Γ", "conduction_bottom_at": "near k = (0.25, −0.2, 0.48)", "least_direct_gap_eV": 3.74, "least_direct_gap_at": "near k = (0.07, −0.04, 0.18)", "band_gap_with_spin_orbit_eV": 2.64, "gap_type_with_spin_orbit": "indirect, but nearly direct", "least_direct_gap_with_spin_orbit_eV": 2.67}, "ground_state": {"method": "r²SCAN+rVV10", "program": "dft", "energy_above_hull_meV_per_atom": 63, "band_gap_eV": 3.25, "band_gap_with_spin_orbit_eV": 2.27, "magnetic_order": "none"}, "notes_on_the_results": {"notes": ["At their nearest, the two edges' k-points lie 0.27 Å⁻¹ apart."]}, "run_times": {"this_property": ["HSE06 single point with band energies, 2 runs (10 atoms, 16 k-points): 27 s (bands at 2 k-points) and 31 s (bands at 4 k-points) on 16 vCPUs (Intel Xeon).", "HSE06+SOC single point with band energies (10 atoms, 16 k-points, bands at 4 k-points): 84 s on 16 vCPUs (AMD EPYC).", "Together these used 38 vCPU-minutes."]}}